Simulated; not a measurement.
{"formula": "NbRu2Zn", "space_group": "P4/mmm", "property": "Bader charges", "method": {"name": "r²SCAN, with Bader's analysis of the density", "program": "our DFT code", "known_error": "In our tests on over 100 crystals, our DFT code's and VASP's mean charges of an element differed by 0.01 e in the median, and by about 0.3 e at most, in perchlorates, where our DFT code's match a calculation with all the electrons."}, "notes": ["A Bader charge is not an oxidation state: in a salt it's usually smaller, and in an alloy it also counts how the atoms share the space.", "Our own script averages the atoms' charges, and gives any maximum of the density on a bond between two like atoms of a non-metal or metalloid to those atoms.", "Electrons between the atoms, as in an electride, count as an atom's unless the density has a maximum there."], "values": {"mean_charges_e": {"Nb": 1.31, "Ru": -0.78, "Zn": 0.24}, "mean_basin_volumes_Å3": {"Nb": 12.3, "Ru": 17.2, "Zn": 11.4}}, "structure": {"cell": {"a": 3.135, "c": 5.92}, "sites": [["Nb", "1a", 0, 0, 0], ["Ru", "2h", 0.5, 0.5, 0.2566], ["Zn", "1b", 0, 0, 0.5]], "relaxed_in": "r²SCAN", "starting_structure": "a calculated one from the Open Quantum Materials Database"}, "ground_state": {"method": "r²SCAN", "program": "our DFT code", "energy_above_hull_meV_per_atom": 0, "magnetic_order": "none"}, "run_times": {"this_property": ["Our DFT code, r²SCAN single point with Bader charges (4 atoms, 3,584 k-points): 19 s on 4 vCPUs (AMD EPYC)."]}}